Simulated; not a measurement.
{"formula": "Ta2O5", "space_group": "Cm", "property": "point defect", "of": {"defect": "F on O's site", "site": ["O", "4b", 0.4255, 0.269, 0.3751]}, "method": {"name": "r²SCAN supercell at one k-point, searched from several starting structures in PBEsol, corrected for its size, and set against HSE06's band edges", "program": "VASP 6.6.1, with our DFT code for the band edges and the permittivity, and pydefect 0.10.1 for the correction"}, "notes": ["Charges from +1 to −1 were calculated, in a supercell of 84 atoms whose images lie 10.0 Å apart. There, at one mean-value k-point, away from Γ, VASP relaxed twelve defect structures with PBEsol, and then, with r²SCAN, the best at each charge that the defect held. A relaxation stops, often at its first step in the second functional, once it is predicted to gain under 4 meV more in the first or 8 meV in the second, and that gain is counted. One that runs out of steps may have up to 50 meV left. The size correction (after Kumagai and Oba) uses a static permittivity of 22 to 33 by axis. Of three sites it is on the one that is lowest at a charge of +1, by 0.03 and 0.72 eV in PBEsol. Its other charges were started only there, and on another site its levels may differ. Of the eleven sites that O has, only three were calculated.", "Only the nearest neighbours are listed, so longer bonds may be left out. In such a compound of Ta, HSE06's gap may be too wide as well as too narrow, and the levels' depths err with it. The edges' error also passes into the formation energies of charged states, and of those with a shallow or localised carrier.", "The remaining notes are on the crystal's structure and ground state.", "In a wide-gap oxide of Ti, V, Nb, Ta, Mo or W, the gap in r²SCAN is typically 0 to 15% below the measured edge of absorption, by our tests."], "caution": "Some of these results are doubtful; see the notes after them.", "values": {"host_band_gap_eV": 4.64, "stable_charges": [1, 0], "further_charges_may_be_stable": true, "transition_levels": [{"charges": "+1/0", "above_valence_band_eV": null, "below_conduction_band_eV": null}], "formation_energy_with_fermi_level_at_valence_band_top_eV": {"+1": -1.9, "0": null}, "formation_energy_with_fermi_level_in_mid_gap_eV": 0.42, "growth_for_these_energies": {"favours_the_defect": "most", "chemical_potentials_from_elements_at_0_K_eV": {"F": -4.27, "O": -2.72}, "in_equilibrium_with": ["solid Ta₁₂O₂₉ (structure by analogy)", "solid Ta₃O₇F from the Materials Project"]}, "unpaired_electrons": {"+1": 0, "0": 1}}, "structure": {"cell": {"a": 12.646, "b": 6.989, "c": 7.149, "beta": 121.84}, "sites": [["Ta", "2a", 0, 0, 0], ["Ta", "2a", 0.0483, 0, 0.5536], ["Ta", "2a", 0.4796, 0, 0.4523], ["Ta", "2a", 0.5438, 0, 0.0457], ["Ta", "4b", 0.2739, 0.2641, 0.0405], ["O", "2a", 0.0739, 0, 0.3191], ["O", "2a", 0.3158, 0, 0.161], ["O", "2a", 0.5091, 0, 0.7393], ["O", "2a", 0.5946, 0, 0.3662], ["O", "2a", 0.7285, 0, 0.1449], ["O", "2a", 0.8262, 0, 0.9457], ["O", "2a", 0.9562, 0, 0.7042], ["O", "4b", 0.1249, 0.208, 0.0603], ["O", "4b", 0.165, 0.1949, 0.737], ["O", "4b", 0.4238, 0.2005, 0.9943], ["O", "4b", 0.4255, 0.269, 0.3751]], "relaxed_in": "r²SCAN", "starting_structure": "a calculated one from the Materials Project"}, "ground_state": {"method": "r²SCAN", "program": "our DFT code", "energy_above_hull_meV_per_atom": 56, "magnetic_order": "none"}, "notes_on_the_results": {"notes": ["Aligned by the mean electrostatic potential, HSE06's valence-band top lies 0.70 eV below r²SCAN's, and its conduction-band bottom 0.36 eV above r²SCAN's, whose gap is 3.57 eV with the supercell's settings. These values leave out spin–orbit coupling, which narrows the ground state's gap by 0.04 eV. Unless it is said below, a deep level stays put while those edges move, so its depth changes by that edge's shift.", "It isn't known whether the defect can turn negative.", "At a charge of +1, it has 3 Ta at 2.11 to 2.37 Å and 1 O at 2.32 Å, where O had 3 Ta at 1.98 to 2.14 Å and 1 O at 2.36 Å. At a charge of 0 the defect has the localised electron. 30% of its orbital is on one Ta, with 37% in all on two more Ta nearby. The first Ta's 6 bonds to O, of 1.87 to 2.12 Å, change by between −0.01 and +0.05 Å. Farther out, two O at 5.62 to 6.04 Å move most, by 0.23 to 0.26 Å.", "The following capture's numbers are only for information, and aren't settled, since the energy of one of its two charges isn't. At a charge of 0 the defect can capture a hole from the valence-band top, which frees 4.18 eV. The atoms then move, by 3.6 amu^½ Å in mass-weighted distance, and give 0.35 eV to phonons, so the emission peaks at 3.83 eV. Of that relaxation, 0.25 eV is the correction for the cell's size, mostly for the ions' polarisation beyond it. The motion and its forces are only those within the cell. By the forces that set off that motion, the phonons' mean energy is 92 meV, and so the Huang–Rhys factor is 3.8. That makes the band 0.42 eV wide at half its height in the cold, and 0.43 eV at 300 K. The two states' parabolas cross 10.5 eV up, which is the classical barrier to capture without light. Any error in HSE06's gap passes into these energies.", "At a charge of −1 the extra electrons spread widely from each of the search's usual starting structures that settled in PBEsol, whose conduction band lies too low. So four distorted starting structures were relaxed again at a k-point where that band lies 0.09 eV higher. The lowest structure that kept those electrons localised gave no such state back at the usual k-point, with its atoms held. A DX centre isn't ruled out.", "At a charge of 0 the electron is loosely trapped. In our tests such ones came out up to 1.1 eV deeper than in HSE06, so that charge's energy and levels aren't settled.", "These numbers aren't settled, and are only for information. With the Fermi level at the valence-band top, the formation energy came out at 2.28 eV at a charge of 0. A localised carrier's energy is from an orbital of the distorted cell without it, and moves with its band edge from r²SCAN to HSE06. Counted from the valence-band top, the runs put the level (+1/0) at 4.18 eV.", "F₂ and O₂ are taken as no richer than at 1000 K and 1 bar, and all else is at 0 K. With the Fermi level less than 1.90 eV above the valence-band top its energy is below zero, so it would form until it had pushed the Fermi level back.", "The remaining notes are on the crystal's structure and ground state.", "The crystal lies 56 meV per atom above another structure of this formula, one built by analogy with a form of Nb₂O₅, in space group C2/c.", "Another structure of this formula, one from the Materials Project in space group C2/m, lies 42 meV per atom below the crystal."], "on_the_method": {"known_error": "Twenty donors' levels were 0.15 eV from measured ones on average, but the seven deeper than 0.1 eV were 0.4 off and the worst 1.4; formation energies were 0.5 eV off for Schottky and Frenkel pairs, nearly all in halides, and a like calculation of neutral oxygen vacancies was 0.8 eV off."}}, "run_times": {"this_property": ["Our DFT code, r²SCAN single point (21 atoms, 48 k-points): 16 s on 4 vCPUs (AMD EPYC).", "Our DFT code, HSE06 single point with band energies (21 atoms, 3×3×3 k-mesh, bands at 6 k-points): 1.9 min on 16 vCPUs (AMD EPYC).", "Our DFT code, r²SCAN single point with band energies (21 atoms, 75 k-points, bands at 4 k-points): 26 s on 4 vCPUs (AMD EPYC).", "Our DFT code, r²SCAN DFPT Γ-point phonons, permittivity and Born charges with their ground state (21 atoms, 48 k-points, further k-points of its own for the field's response): 69 s on 16 vCPUs (AMD EPYC).", "pydefect, finite-size charge corrections, 19 runs: 2 to 8 s each on 4 vCPUs, summing to 57 s.", "Its runs, timed or not, include those on the perfect crystal, and any on an element, but not those behind its hull of competing phases."]}}